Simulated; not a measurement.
{"formula": "Bi2O2(AsO4)", "space_group": "P2_1/c", "property": "electric field gradients and quadrupole couplings", "method": {"name": "r²SCAN", "program": "dft", "known_error": "In our tests on 74 crystals, none a known magnet or with a U, 83 quadrupole couplings lay typically 10% from the measured ones, but small ones can be far off, and in four salts with nearly degenerate d orbitals Fe's Mössbauer splittings were mostly 1.6 to 3 times too large."}, "notes": ["The gradients are for atoms at rest. Vzz is the tensor's principal value of largest size. A coupling is the size of eQVzz/h, for the isotope's tabulated quadrupole moment Q (Stone, IAEA, INDC(NDS)-0833, 2021, and for Bi arXiv:2503.19488). A site's number counts its element's sites in the structure's order. The gradients are calculated with harder PAW data than usual, which can change the gradients at elements other than Bi by about a tenth.", "Spin–orbit coupling is left out, which can move the gradients at and beside Bi. In our tests it moved some heavy elements' by next to nothing, and Bi's in Bi₂Se₃ by over half.", "The gradients are those of the magnetic state, whose order, uneven filling of the orbitals or slight distortion can give a site a gradient or an asymmetry that the structure's symmetry forbids. Where it makes a site's atoms differ, the largest is given. An NQR line leaves out the hyperfine field of that order, which would split it.", "The remaining notes are on the crystal's structure and ground state.", "Without a U, r²SCAN can turn an insulating oxide or halide with moments into a metal.", "r²SCAN can give a metal moments that are too large, or that the real one lacks, and can choose the wrong order."], "caution": "Some of these results are doubtful; see the notes after them.", "structure": {"cell": {"a": 6.984, "b": 7.131, "c": 10.607, "beta": 106.95}, "sites": [["Bi", "4e", 0.1064, 0.1426, 0.3237], ["Bi", "4e", 0.2376, 0.6046, 0.5153], ["As", "4e", 0.3807, 0.0645, 0.6712], ["O", "4e", -0.0016, 0.5877, 0.6082], ["O", "4e", 0.0558, 0.7125, 0.8568], ["O", "4e", 0.2221, 0.6198, 0.1242], ["O", "4e", 0.335, 0.1408, 0.811], ["O", "4e", 0.3398, 0.2082, 0.5397], ["O", "4e", 0.3745, 0.5111, 0.771]], "relaxed_in": "r²SCAN", "starting_structure": "a calculated one from the Materials Project"}, "values": {"sites": {"Bi1": {"Vzz_1e21_V_per_m2": -27.9, "asymmetry": 0.35, "Vzz_axis": "at 27° to its shortest bond (to O)", "isotope": "209Bi", "quadrupole_coupling_size_MHz": 285, "highest_NQR_line_MHz": 47.0}, "Bi2": {"Vzz_1e21_V_per_m2": -48.1, "asymmetry": 0.18, "Vzz_axis": "at 36° to its shortest bond (to O)", "isotope": "209Bi", "quadrupole_coupling_size_MHz": 491, "highest_NQR_line_MHz": 81.6}, "As": {"Vzz_1e21_V_per_m2": 3.9, "asymmetry": 0.86, "isotope": "75As", "quadrupole_coupling_size_MHz": 29.3, "highest_NQR_line_MHz": 16.4}, "O1": {"Vzz_1e21_V_per_m2": -5.66, "asymmetry": 0.65, "isotope": "17O", "quadrupole_coupling_size_MHz": 3.5, "highest_NQR_line_MHz": 0.983}, "O2": {"Vzz_1e21_V_per_m2": -11.7, "asymmetry": 0.93, "isotope": "17O", "quadrupole_coupling_size_MHz": 7.26, "highest_NQR_line_MHz": 1.94}, "O3": {"Vzz_1e21_V_per_m2": 11.2, "asymmetry": 0.76, "isotope": "17O", "quadrupole_coupling_size_MHz": 6.92, "highest_NQR_line_MHz": 1.91}, "O4": {"Vzz_1e21_V_per_m2": 12.2, "asymmetry": 0.62, "isotope": "17O", "quadrupole_coupling_size_MHz": 7.58, "highest_NQR_line_MHz": 2.14}, "O5": {"Vzz_1e21_V_per_m2": 11.9, "asymmetry": 0.59, "isotope": "17O", "quadrupole_coupling_size_MHz": 7.4, "highest_NQR_line_MHz": 2.09}, "O6": {"Vzz_1e21_V_per_m2": 13.0, "asymmetry": 0.49, "isotope": "17O", "quadrupole_coupling_size_MHz": 8.03, "highest_NQR_line_MHz": 2.31}}}, "ground_state": {"method": "r²SCAN", "program": "dft", "energy_above_hull_meV_per_atom": 104, "magnetic_order": "ferromagnetic", "kind_of_order_is_decided_in_this_method": false}, "notes_on_the_results": {"notes": ["By Löwdin's projections, Bi1's p orbital along the axis of Vzz holds 0.56 electrons, and the two across it 0.50 each on average; Bi2's p orbital along the axis of Vzz holds 0.64 electrons, and the two across it 0.49 each on average. These counts move charge from anions to cations, so they compare only between sites with like neighbours, and to about 0.03 electron. In our tests an imbalance of under 0.2 electron followed the gradient poorly.", "At As, O1, O2, O3, O4, O5 and O6, a coarser mesh of k-points may change the gradient by up to a quarter, or by 0.04 × 10²¹ V/m² where it is small.", "Where the asymmetry is near 1, Vzz's sign and axis say little.", "The remaining notes are on the crystal's structure and ground state.", "The magnetic order is undecided, since the lowest states are too close to rank with confidence.", "The ground state's Fermi level lies about 0.4 eV below a gap of about 3.8 eV, with 4 holes between them for every 36 atoms.", "The moments vanish in a run with spin–orbit coupling, so the magnetic order that is given may exist only without it."]}, "run_times": {"this_property": ["r²SCAN single point with electric field gradients, 2 runs (36 atoms, spin-polarised, 800 eV cutoff): 3.4 min (96 k-points) and 8.8 min (192 k-points) on 16 vCPUs (AMD EPYC).", "r²SCAN single point (36 atoms, 200 k-points, spin-polarised): 3.7 min on 16 vCPUs (AMD EPYC).", "Together these used 4.2 vCPU-hours."]}}